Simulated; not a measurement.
{"formula": "Na5WO4N", "space_group": "Cmc2_1", "property": "orbital make-up of the electronic states", "method": {"name": "r²SCAN, with Löwdin's projections of the states", "program": "our DFT code", "known_error": "In our tests on 61 crystals, our DFT code and VASP agreed within 0.05 eV on a centre and 1 point on a share nine times in ten, but another choice of orbitals often changes a share by 10 to 60% of itself, and typically moves a centre by 0.1 eV, or by 0.3 for an early metal's d and 0.7 for a metal's p."}, "notes": ["Our DFT code projects the states on free atoms' orbitals, made orthogonal by Löwdin's method, and our own script averages over energy, so counts and shares are approximate.", "A shell's centre is the mean energy of the middle 80% of its filled states, over all its element's atoms, and its marks are the means around their 10% and 90% points. Its count includes its share of the bonds, so a formally empty shell has one too.", "What a shell has below the lowest energy that is counted, as in the 2s bands of N, O and F, is left out, so its count can be short.", "Energies are from the valence-band top, and states are counted down to −12 eV. A shell may have gaps between its marks, so its centre is a mean and needn't be a level. Weight in a distant band can pull a mark far out, and the centre too.", "The shares of the highest filled and the lowest empty state are means over any states that are degenerate with them. Those within 0.3 eV can differ, since a flatter band nearby can outweigh that state.", "The rest of the states lies in shells that aren't named, such as most elements' outer s, or in no orbital, as between the atoms. Most metals' empty p shells aren't projected on, so their neighbours' counts and shares take in part of that weight.", "These states are calculated without spin–orbit coupling, which would split W 5d.", "The remaining notes are on the crystal's structure and ground state.", "In a wide-gap oxide of Ti, V, Nb, Ta, Mo or W, the gap in r²SCAN is typically 0 to 15% below the measured edge of absorption, by our tests."], "values": {"filled_shells": {"W 5d": {"electrons_per_atom": 3.3, "centre_eV": -3.44, "lower_mark_eV": -3.8, "upper_mark_eV": -2.0}, "O 2p": {"electrons_per_atom": 5.1, "centre_eV": -1.84, "lower_mark_eV": -3.7, "upper_mark_eV": -0.2}, "N 2p": {"electrons_per_atom": 4.2, "centre_eV": -1.05, "lower_mark_eV": -3.2, "upper_mark_eV": -0.1}}, "shares_within_0.3_eV_of_the_valence_band_top_percent": {"O 2p": 67, "N 2p": 29, "W 5d": 2, "the rest": 2}, "shares_within_0.3_eV_of_the_conduction_band_bottom_percent": {"W 5d": 61, "O 2p": 23, "the rest": 16}, "shares_of_the_highest_filled_state_percent": {"O 2p": 97, "N 2p": 1, "the rest": 1}, "shares_of_the_lowest_empty_state_percent": {"W 5d": 62, "O 2p": 18, "the rest": 20}}, "structure": {"cell": {"a": 9.808, "b": 5.758, "c": 10.557}, "sites": [["Na", "4a", 0, 0.0878, 0], ["Na", "8b", 0.1848, 0.1511, 0.2308], ["Na", "8b", 0.1919, 0.4816, 0.4799], ["W", "4a", 0, 0.2906, 0.7156], ["O", "8b", 0.1354, 0.2221, 0.8459], ["O", "8b", 0.1366, 0.1691, 0.6012], ["N", "4a", 0, 0.4057, 0.1859]], "relaxed_in": "r²SCAN", "starting_structure": "a calculated one from the Materials Project"}, "ground_state": {"method": "r²SCAN", "program": "our DFT code", "energy_above_hull_meV_per_atom": 0, "magnetic_order": "none"}, "run_times": {"this_property": ["Our DFT code, r²SCAN single point with density of states (22 atoms, 75 k-points, 726-point k-mesh for the density of states): 41 s on 16 vCPUs (AMD EPYC)."]}}